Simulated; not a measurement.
{"material": "amorphous Ge₂₉Si₂₄Te₃₁Se₁₆", "nominal_atomic_percent": {"Ge": 29.0, "Se": 16.0, "Si": 24.0, "Te": 31.0}, "how_its_cells_were_made": "A learned potential (a NEP) cooled 6 melts of about 100 atoms (starting temperature 1200 K) at 0.7 K/ps, under 0.3 GPa, and another, PET-MAD, annealed them. VASP, in r²SCAN+rVV10 without spin, then relaxed each glass's atoms and volume at 0 K. The melts were cooled under a load, which was chosen to bring six trial glasses near their measured densities. So fast a quench leaves more disorder than a real glass has, and the composition may really crystallise or unmix.", "cells": 6, "density": {"method": "The volume that VASP's r²SCAN+rVV10 gave after the learned potential's quench.", "known_error": "It was about 4% under the measured density in 32 chalcogenide glasses and films.", "g_per_cm3": 4.6}, "thermal_conductivity": {"method": "Calculated by the harmonic theory of Allen and Feldman, in r²SCAN+rVV10 without spin, by our plane-wave PAW DFT code. That relaxed each cell's atoms again at its volume, to 0.003 eV/Å, and found its force constants by perturbation theory, at 300 eV and Γ. They were interpolated to 4×4×4 wavevectors, with the long-ranged forces of the Born charges. Those forces are left out in cells 2, 3 and 5, where the filled and empty levels at that k-point, which may be a defect's, lie within 0.5 eV, and the levels there are smeared by 0.05 eV. A mode's diffusivity sums its couplings to the others by the heat flux, and we gave that sum's delta function a Gaussian's standard deviation of 0.42 to 0.44 meV, which is four spacings of the lower half of the modes. The modes have Bose–Einstein statistics, and the structure is frozen at every temperature. Anharmonicity, the long free paths of sound waves, any electrons' heat and a film's interfaces are left out.", "known_error": "It usually reads low, and it failed its check on changes. For about 35 chalcogenide glasses and films at room temperature, it gave a median of about 0.75 of the measured value, and 0.6 to 1.15 for eight in ten. Most bulk selenides read about 0.7, as did Ge₂Sb₂Te₅, the best-measured film, while one laboratory's films and two Te-rich glasses mostly read high. It followed the changes among bulk Ge–Ga–Se glasses, but among like tellurides it did worse than assuming none. Other temperatures are unchecked, and many such glasses soften or crystallise below 600 K.", "numerical_tests": "In tests on about ten chalcogenide cells, another k-point moved the value at 300 K by up to 4%, and the recommended 500 eV by about 1% at most. Leaving out the Born charges' forces lowered it by 2 to 6%. VASP's force constants, with our own sum, gave 7% more in one cell. Twice the atoms moved GeSe₂'s by −1 ± 3%.", "at_300_k_w_per_m_k": 0.163, "its_standard_error_over_the_cells": 0.004, "by_cell_at_300_k_w_per_m_k": {"1": 0.18, "2": 0.162, "3": 0.154, "4": 0.154, "5": 0.164, "6": 0.167}, "thermal_diffusivity_at_300_k_mm2_per_s": 0.123, "by_temperature_w_per_m_k": {"100 K": 0.147, "150 K": 0.156, "200 K": 0.16, "250 K": 0.162, "300 K": 0.163, "400 K": 0.165, "500 K": 0.165, "600 K": 0.166}}, "minimum_thermal_conductivity": {"method": "Cahill and Pohl's formula, for comparison, with the speeds of sound from Voigt's averages of VASP's r²SCAN+rVV10 elastic constants. For those a learned potential proposed how the ions follow a strain.", "known_error": "It reads high. For about 35 chalcogenides, the value at 300 K was a median 1.3 times the measured one, and 1.1 to 2.1 for eight in ten. Such cells' Young's moduli average about 14% under the measured ones, so the speeds are probably a little low.", "longitudinal_and_transverse_speeds_km_per_s": [3.04, 1.74], "at_300_k_w_per_m_k": 0.38, "at_high_temperature_w_per_m_k": 0.39}, "thermodynamics": {"method": "Our harmonic sums over the same r²SCAN+rVV10 modes of our DFT code, at constant volume.", "known_error": "They weren't checked against measurements. They leave out anharmonicity, expansion, the glass transition and the configurational entropy.", "heat_capacity_j_per_g_k": {"100 K": 0.199, "150 K": 0.241, "200 K": 0.265, "250 K": 0.279, "300 K": 0.288, "400 K": 0.297, "500 K": 0.302, "600 K": 0.305}, "vibrational_entropy_at_300_k_j_per_k_and_mole_of_atoms": 37.8, "zero_point_energy_mev_per_atom": 32.3}, "vibrations": {"method": "Our sums over the same harmonic r²SCAN+rVV10 modes and Allen–Feldman diffusivities of our DFT code, with the cells pooled. A participation ratio is 1 where all atoms share a mode's energy equally.", "known_error": "They weren't checked against measurements. In four cells of various glasses, VASP's wavenumbers agreed within about 5 cm⁻¹ (root mean square). So small a cell describes the lowest band poorly, and overstates a localised mode's participation ratio.", "columns": ["per cent of the modes", "their mean diffusivity in mm²/s", "per cent of the conductivity at 300 K", "their mean participation ratio at Γ", "per cent of the infrared intensity at Γ, by the Born charges of cells 1, 4 and 6"], "by_wavenumber_per_cm": {"0 to 50": [12.5, 0.341, 37.3, 0.3, 2.1], "50 to 100": [26.9, 0.184, 43.2, 0.4, 9.5], "100 to 150": [15.3, 0.089, 11.7, 0.3, 11.1], "150 to 200": [12.0, 0.043, 4.3, 0.18, 15.6], "200 to 250": [8.8, 0.022, 1.5, 0.1, 10.2], "250 to 300": [4.5, 0.011, 0.4, 0.09, 8.4], "300 to 350": [4.5, 0.01, 0.3, 0.05, 13.2], "350 to 400": [8.4, 0.018, 1.0, 0.07, 19.4], "400 to 450": [4.1, 0.008, 0.2, 0.05, 8.6], "450 to 500": [2.6, 0.003, 0.0, 0.04, 1.7], "500 to 550": [0.4, 0.0, 0.0, 0.03, 0.2]}}, "dielectric_response": {"method": "Perturbation theory in r²SCAN+rVV10 by our DFT code, on one shifted k-point, with the ions' part from the harmonic modes at Γ. One soft mode can dominate that part in a cell, so these are medians over cells 1, 4 and 6.", "known_error": "These weren't checked against measurements, and defect levels in a quenched cell's gap can inflate them. In 99 chalcogenide cells the electronic constant was a median 6% above that of a method in VASP, and the static one 9%. In cells 1, 4 and 6, the program warned that the k-points may be too few for this response.", "electronic_dielectric_constant": 12.6, "static_dielectric_constant": 17.8, "mean_born_charges_e": {"Ge": 1.4, "Se": -1.82, "Si": 1.26, "Te": -1.36}}, "run_times": ["r²SCAN+rVV10 relaxation, perturbation theory with a field and Allen–Feldman sums in our DFT code, 3 runs (100 atoms): 874 to 957 s each on 16 vCPUs (AMD EPYC).", "r²SCAN+rVV10 relaxation, perturbation theory and Allen–Feldman sums in our DFT code, 3 runs (100 atoms): 806 to 920 s each on 16 vCPUs (AMD EPYC)."]}